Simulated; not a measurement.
{"formula": "Cs9Tl4O3", "space_group": "I23", "property": "surface energy and work function", "of": {"face": "(1 0 0)", "termination": "2 Cs, with Cs2O at 0.62 Å beneath it as cut"}, "method": {"name": "r²SCAN on a slab", "program": "dft"}, "notes": ["The cut breaks 2.2 Cs–O (2.85 Å) and 2.2 Cs–Tl (4.04 Å) bonds per nm², for the two new faces together.", "The slab is bare and stoichiometric. A learned potential (PET-OMat) chose its cut and starting positions, from which r²SCAN relaxed it.", "The values leave out spin–orbit coupling.", "The remaining notes are on the crystal's structure and ground state.", "The ground state's band edges weren't searched for again with spin–orbit coupling, so its gap with that may be too wide. The ground state's two gaps alone don't show whether spin–orbit coupling has inverted the bands.", "r²SCAN can give a metal moments that are too large, or that the real one lacks, and can choose the wrong order."], "caution": "Some of these results are doubtful; see the notes after them.", "structure": {"cell": {"a": 13.523}, "sites": [["Cs", "12d", 0.365, 0, 0], ["Cs", "24f", 0.0465, 0.2849, 0.3302], ["Tl", "8c", 0.0876, 0.0876, 0.0876], ["Tl", "8c", 0.3644, 0.3644, 0.3644], ["O", "12e", 0.1683, 0.5, 0]], "relaxed_in": "r²SCAN", "starting_structure": "a measured one from the Crystallography Open Database", "slab": {"atoms": 64, "thickness_A": 13.5, "surface_cell": {"a": 13.52, "b": 13.52, "gamma": 90.0}}}, "values": {"surface_energy_J_per_m2": null, "work_function_eV": null}, "ground_state": {"method": "r²SCAN", "program": "dft", "energy_above_hull_meV_per_atom": 12, "magnetic_order": "ferromagnetic", "kind_of_order_is_decided_in_this_method": false}, "notes_on_the_results": {"notes": ["More than 3.5 Å below the face, neighbouring atoms move 0.6 Å against each other as the slab relaxes, so it may no longer be a piece of this crystal. So its figures are unreliable, and none is given as a value.", "The remaining notes are on the crystal's structure and ground state.", "The ground state's Fermi level lies about 0.5 eV below a gap of about 0.3 eV, with 4 holes between them for every 32 atoms.", "The moments vanish in a run with spin–orbit coupling, so the magnetic order that is given may exist only without it."], "on_the_method": {"known_error": "None applies, since it gives no value."}}, "run_times": {"this_property": ["The learned potential PET-OMat, first guess at the structure, which DFT may not use (32 atoms): 14 s on 4 vCPUs (AMD EPYC).", "The learned potential PET-OMat, screening and relaxations of candidate slabs, 4 runs: from 83 s (at most 96 atoms, 1 face) to 5.4 min (at most 96 atoms, 7 faces) on 16 vCPUs, summing to 13 min.", "r²SCAN relaxation in a fixed cell, 4 runs (64 atoms, spin-polarised, cell with vacuum): from 3.0 min (9 k-points, 6 steps) to 26 min (8 k-points, 13 steps) on 16 vCPUs, summing to 61 min.", "r²SCAN relaxation in a fixed cell, 2 runs (64 atoms, 16 k-points, spin-polarised, cell with vacuum): 12 min (9 steps) and 16 min (6 steps) on 32 vCPUs (Intel Xeon).", "r²SCAN single point, 9 runs (spin-polarised): from 3.0 min (32 atoms, 160 k-points) to 26 min (64 atoms, 25 k-points, cell with vacuum) on 16 vCPUs, summing to 83 min.", "r²SCAN single point with band energies (64 atoms, 15 k-points, bands at 10 k-points, spin-polarised, cell with vacuum): 42 min on 16 vCPUs (Intel Xeon).", "Together these used 68 vCPU-hours.", "These runs were for 6 cuts of its faces together."]}}